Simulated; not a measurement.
{"formula": "Cu3TaTe4", "space_group": "P-43m", "property": "point defect", "of": {"defect": "Cu on Ta's site"}, "method": {"name": "HSE06 supercell at one k-point, with the atoms held where r²SCAN+rVV10 left them after a search in PBEsol, and corrected for its size", "program": "VASP 6.6.1, with our DFT code for the band gap and the permittivities, and pydefect 0.10.1 for the correction", "known_error": "This sort of defect wasn't checked systematically, but donors' levels deeper than 0.1 eV were 0.3 eV from measured ones on average, and anion vacancies' 0.5 eV."}, "notes": ["Charges from +2 to −4 were calculated, in a supercell of 48 atoms whose images lie 10.2 Å apart. There, at one mean-value k-point, away from Γ, VASP relaxed 26 defect structures with PBEsol, and then, with r²SCAN+rVV10, the best at each charge that the defect held. A relaxation stops, often at its first step in the second functional, once it is predicted to gain under 4 meV more in the first or 8 meV in the second, and that gain is counted. One that runs out of steps may have up to 50 meV left. The size correction (after Kumagai and Oba) uses a static permittivity of 9.2.", "Each charge's spin was chosen at a k-point that splits degenerate levels, and in PBEsol unless another came close there, so a higher one may be the true one. Only the nearest neighbours are listed, so longer bonds may be left out.", "The remaining notes are on the crystal's structure and ground state.", "r²SCAN+rVV10 puts Cu's and Ag's filled d levels too high, so such a compound's gap is typically 0.6 to 1.1 eV too narrow, and can close."], "caution": "Some of these results are doubtful; see the notes after them.", "structure": {"cell": {"a": 5.903}, "sites": [["Cu", "3c", 0, 0.5, 0.5], ["Ta", "1b", 0.5, 0.5, 0.5], ["Te", "4e", 0.2409, 0.2409, 0.2409]], "relaxed_in": "r²SCAN+rVV10", "starting_structure": "a calculated one from the Materials Project"}, "values": {"host_band_gap_eV": 1.72, "stable_charges": [0, -1, -2, -3], "transition_levels": [{"charges": "0/-1", "above_valence_band_eV": 0.57, "below_conduction_band_eV": 1.14}, {"charges": "-1/-2", "above_valence_band_eV": 1.1, "below_conduction_band_eV": 0.62}, {"charges": "-2/-3", "above_valence_band_eV": 1.69, "below_conduction_band_eV": 0.02}]}, "ground_state": {"method": "r²SCAN+rVV10", "program": "our DFT code", "energy_above_hull_meV_per_atom": 0, "magnetic_order": "none"}, "notes_on_the_results": {"notes": ["VASP then ran HSE06 on seven of the defect's structures and on the perfect cell, with the atoms held. Those are the states that were stable in r²SCAN or might become so, with any other spin that lay lowest in PBEsol but that neither of the two could hold, and the hybrid hasn't tested any other charge. The valence-band top is the perfect cell's highest level, moved by r²SCAN's step from its k-point to the true top, and the gap of 1.7 eV is HSE06's by our DFT code. These values leave out spin–orbit coupling, which narrows the ground state's gap by 0.09 eV.", "As the Fermi level rises through the gap, the defect's charge goes from 0 to −1, then −2, then −3. (0/−1) lies 0.57 eV above the valence-band top and 1.14 eV below the conduction-band bottom. (−1/−2) lies 1.10 eV above the valence-band top and 0.62 eV below the conduction-band bottom. (−2/−3) lies 1.69 eV above the valence-band top and 0.02 eV below the conduction-band bottom. No positive state was found to be stable in the gap (though the crossing (+1/0) lies only 0.08 eV inside the valence band).", "Counting from the valence-band top, the study from r²SCAN+rVV10's energies, in the same gap, has (+1/0) at 0.28 eV; (0/−1) at 0.74 eV; (−1/−2) at 1.28 eV.", "At a charge of −3, with one unpaired electron and 52% of the atoms' spin on two Te and one Cu, it has 4 Te at 2.66 to 2.74 Å and 6 Cu at 2.69 to 3.08 Å, where Ta had 4 Te at 2.65 Å and 6 Cu at 2.95 Å. At a charge of −2, with two unpaired electrons and 68% of the atoms' spin on four Te and one Cu, it has 4 Te at 2.57 to 2.68 Å and 3 Cu at 2.62 to 2.71 Å, where Ta had 4 Te at 2.65 Å and 6 Cu at 2.95 Å (of which 3 Cu are now 3.16 to 3.28 Å away), and lies 0.4 Å off the site. At a charge of −1, with three unpaired electrons and 65% of the atoms' spin on four Te and one Cu, it has 4 Te at 2.61 Å and 6 Cu at 2.85 to 3.05 Å, where Ta had 4 Te at 2.65 Å and 6 Cu at 2.95 Å. At a charge of 0, it has 4 Te at 2.47 to 2.60 Å and 3 Cu at 2.58 to 2.63 Å, where Ta had 4 Te at 2.65 Å and 6 Cu at 2.95 Å (of which 3 Cu are now 3.36 to 3.42 Å away), and lies 0.6 Å off the site.", "Where Cu has a partly filled d or f shell, its levels are less sure, since its structures and spins come from semilocal functionals, and a hybrid too can misplace such a shell. That near the conduction-band bottom, and at so high a charge, (−2/−3) may not lie in the gap at all, given the error of the correction for the cell's size.", "In r²SCAN another spin lay about as low at a charge of 0 and −1. The hybrid may not have been run with that spin, so such a charge may be more stable than it seems here."]}, "run_times": {"this_property": ["Our DFT code, r²SCAN single point, 2 runs (8 atoms): 6 s (54 k-points) and 14 s (256 k-points) on 4 vCPUs.", "Our DFT code, r²SCAN single point with band energies, 3 runs (8 atoms): from 7 s (5×5×5 k-mesh, bands at 4 k-points) to 19 s (54 k-points, bands at 29 k-points) on 4 vCPUs, summing to 38 s.", "Our DFT code, HSE06 single point with band energies (8 atoms, 5×5×5 k-mesh, bands at 6 k-points): 1.9 min on 16 vCPUs (Intel Xeon).", "Our DFT code, r²SCAN DFPT Γ-point phonons, permittivity and Born charges with their ground state (8 atoms, 5×5×5 k-mesh, further k-points of its own for the field's response): 22 s on 16 vCPUs (AMD EPYC).", "pydefect, finite-size charge corrections, 35 runs: 2 to 3 s each on 4 vCPUs, summing to 79 s.", "Its runs, timed or not, include those on the perfect crystal, and the semilocal search for the defect's structures."]}}